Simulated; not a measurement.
{"material": "V₃Pt on GaAs(001)", "family": "metallic compounds on III–V and II–VI semiconductors", "design": {"semiconductor": "GaAs", "face": "(001)", "contact": "V3Pt"}, "name": "V₃Pt on GaAs(001)", "semiconductor": "GaAs", "semiconductor_face": "(001)", "contact": "V3Pt", "contact_structure": "relaxed from COD 1538794", "contact_space_group": "Pm-3n", "spin": "none, so any magnetic order is left out", "terminating_element": null, "segregated_element": null, "method": "Periodic cells of alternating semiconductor and contact, each with two interfaces and its own orientation of the contact, which takes the strain. The learned potential PET-MAD chose each cell's endings and arrangement. Our DFT code then relaxed all but the semiconductor's middle in r²SCAN (PAW, 480 eV). A barrier joins r²SCAN's Fermi level to the bulk's HSE06 band edges through the electrostatic potential in that middle, with spin–orbit coupling in the valence edge. It and the interface energy are means of the cell's two interfaces. The interface energy is against the bulk semiconductor and the strained contact, whose strain energy is the learned potential's, at the chemical potentials given, and against the pure element for any added atoms. A relaxation has settled once its forces are under 0.12 eV/Å and the next step promises under 0.03 eV, or once they are under 0.35 eV/Å and two steps have gained under 0.03 eV.", "check_against_measurements": {"summary": "This method failed its comparison with measurements on such contacts. Against 47 published barriers of cleanly laid contacts on III–V crystals, nearly all pure metals and two on an antimony-covered face, it was 0.30 eV off (root mean square), and 0.19 eV too low on average. The difference between two contacts on one crystal was 0.22 eV off, which is worse than the 0.17 eV of predicting none, though the difference between two semiconductors under one metal did beat that. These compounds, the ordered alloys and interface energies are unchecked. So these values are this method's, and aren't known to be a real contact's.", "properties": {}}, "notes": ["with one cell, the barrier is that of the arrangement found, and another search could give a different one", "arsenic's chemical potential is against its layers as r²SCAN relaxed them, which lie much further apart than in grey arsenic", "every interface is clean and at 0 K; the search lets the outer 3 to 4 Å of each crystal mix, which for a reactive metal can take up most or all of the contact, as that may be only 11 Å thick", "the search is short and can miss the lowest arrangement, and the barriers have no image lowering or band bending", "the k-mesh is shifted to leave out the zone's centre, so states at a band's very edge aren't sampled; a negative barrier means that the Fermi level lies in the band, and its size is rough", "VASP supplied the band edges' small steps from the k-mesh to the true extrema, and the spin–orbit shift"], "caution": "Some of these results are doubtful; see the notes after them.", "electron_barrier_eV": 0.65, "hole_barrier_eV": 0.57, "hse06_band_gap_eV": 1.23, "interface_energy_J_per_m2": 0.83, "values_are": "means over the cells", "cells_without_a_result": 0, "barrier_standard_error_eV": 0.17, "barrier_standard_error_is": "from the difference between a cell's two interfaces", "chemical_potentials_against_the_elements_eV": {"Ga": -0.45, "As": -0.45, "V": -0.32, "Pt": -0.97}, "cells": [{"contact_face": "(110)", "contact_strains_percent": [2.7, -3.2], "area_angstrom2": 96.5, "formula": "As54Ga48Pt18V72", "electron_barrier_eV": 0.65, "hole_barrier_eV": 0.57, "interface_energy_J_per_m2": 0.83, "rough_electron_barriers_at_the_semiconductors_upper_and_lower_faces_from_the_field_in_its_middle_eV": [0.48, 0.82], "k_mesh": [4, 2, 1], "largest_force_eV_per_angstrom": 0.118, "relaxation_settled": true, "thickest_mixed_layer_angstrom": 0.0, "contact_atoms": 90, "contact_atoms_over_3.6_angstrom_from_the_semiconductors": 54, "structure_from_the_learned_potential": {"lattice_angstrom": [[8.019, 0.0, 0.0], [0.0, 12.029, 0.0], [-0.659, 1.989, 36.736]], "species": ["Pt", "Pt", "Pt", "Pt", "Pt", "Pt", "V", "V", "V", "V", "V", "V", "V", "V", "V", "V", "V", "V", "V", "V", "V", "V", "V", "V", "As", "As", "As", "As", "As", "As", "Ga", "Ga", "Ga", "Ga", "Ga", "Ga", "As", "As", "As", "As", "As", "As", "Ga", "Ga", "Ga", "Ga", "Ga", "Ga", "As", "As", "As", "As", "As", "As", "Ga", "Ga", "Ga", "Ga", "Ga", "Ga", "As", "As", "As", "As", "As", "As", "Ga", "Ga", "Ga", "Ga", "Ga", "Ga", "As", "As", "As", "As", "As", "As", "Ga", "Ga", "Ga", "Ga", "Ga", "Ga", "As", "As", "As", "As", "As", "As", "Ga", "Ga", "Ga", "Ga", "Ga", "Ga", "As", "As", "As", "As", "As", "As", "Ga", "Ga", "Ga", "Ga", "Ga", "Ga", "As", "As", "As", "As", "As", "As", "Ga", "Ga", "Ga", "Ga", "Ga", "Ga", "As", "As", "As", "As", "As", "As", "V", "V", "V", "V", "V", "V", "V", "V", "V", "V", "V", "V", "V", "V", "V", "V", "V", "V", "Pt", "Pt", "Pt", "Pt", "Pt", "Pt", "V", "V", "V", "V", "V", "V", "V", "V", "V", "V", "V", "V", "V", "V", "V", "V", "V", "V", "Pt", "Pt", "Pt", "Pt", "Pt", "Pt", "V", "V", "V", "V", "V", "V", "V", "V", "V", "V", "V", "V", "V", "V", "V", "V", "V", "V"], "cartesian_positions_angstrom": [[6.024, 6.04, -15.088], [2.021, 6.06, -15.087], [0.669, 2.017, -15.04], [7.369, 10.076, -15.041], [4.705, 2.051, -15.007], [3.333, 10.042, -15.005], [8.006, 7.553, -14.275], [0.036, 4.545, -14.274], [5.383, 8.563, -14.228], [2.654, 3.534, -14.225], [5.298, 11.562, -14.21], [2.738, 0.535, -14.209], [4.02, 6.044, -13.432], [5.371, 4.045, -13.383], [0.006, 0.031, -13.366], [2.665, 8.047, -13.376], [6.69, 2.062, -13.296], [1.349, 10.03, -13.286], [1.377, 2.512, -12.491], [6.664, 9.592, -12.491], [6.686, 6.447, -12.472], [1.353, 5.644, -12.468], [4.016, 10.414, -12.253], [4.019, 1.676, -12.25], [4.705, 7.938, -11.908], [6.018, 0.032, -11.887], [3.34, 4.15, -11.9], [2.017, 0.038, -11.89], [7.454, 4.052, -11.891], [0.582, 8.038, -11.885], [6.144, 6.099, -10.005], [1.887, 5.919, -9.991], [2.68, 10.045, -9.957], [5.466, 10.1, -9.903], [5.332, 1.958, -9.914], [2.567, 1.914, -9.894], [5.938, 4.026, -8.612], [2.092, 7.996, -8.607], [2.051, 11.97, -8.482], [6.006, 8.078, -8.511], [2.014, 3.938, -8.508], [5.968, 0.034, -8.468], [0.049, 8.064, -7.155], [7.972, 3.962, -7.15], [0.004, -0.001, -7.114], [4.002, 4.028, -7.076], [4.024, 7.996, -7.071], [4.005, 12.024, -7.005], [4.011, 2.022, -5.647], [4.01, 6.01, -5.651], [4.008, 10.0, -5.644], [8.011, 1.997, -5.682], [8.02, 6.013, -5.735], [8.03, 10.028, -5.683], [6.015, 10.024, -4.253], [6.015, 2.005, -4.253], [6.015, 6.015, -4.253], [2.005, 10.024, -4.253], [2.005, 2.005, -4.253], [2.005, 6.015, -4.253], [6.015, 0.0, -2.835], [6.015, 4.01, -2.835], [6.015, 8.019, -2.835], [2.005, 12.029, -2.835], [2.005, 4.01, -2.835], [2.005, 8.019, -2.835], [0.0, 8.019, -1.418], [0.0, 0.0, -1.418], [0.0, 4.01, -1.418], [4.01, 8.019, -1.418], [4.01, 0.0, -1.418], [4.01, 4.01, -1.418], [0.0, 10.024, 0.0], [0.0, 2.005, 0.0], [0.0, 6.015, 0.0], [4.01, 10.024, 0.0], [4.01, 2.005, 0.0], [4.01, 6.015, 0.0], [2.005, 6.015, 1.418], [2.005, 10.024, 1.418], [2.005, 2.005, 1.418], [6.015, 6.015, 1.418], [6.015, 10.024, 1.418], [6.015, 2.005, 1.418], [2.005, 8.019, 2.835], [2.005, 12.029, 2.835], [2.005, 4.01, 2.835], [6.015, 8.019, 2.835], [6.015, 12.029, 2.835], [6.015, 4.01, 2.835], [4.01, 4.01, 4.253], [4.01, 8.019, 4.253], [4.01, 0.0, 4.253], [8.019, 4.01, 4.253], [8.019, 8.019, 4.253], [8.019, 0.0, 4.253], [4.0, 6.034, 5.678], [3.991, 10.014, 5.703], [3.986, 1.993, 5.659], [8.041, 6.025, 5.662], [8.034, 10.034, 5.704], [8.029, 1.985, 5.676], [5.994, 1.978, 7.038], [6.032, 6.047, 7.042], [2.007, 2.014, 7.109], [6.011, 10.026, 7.095], [2.001, 6.011, 7.113], [2.003, 10.03, 7.173], [6.012, 4.011, 8.352], [2.007, 4.01, 8.542], [5.978, 12.026, 8.529], [6.043, 8.027, 8.537], [1.902, 8.004, 8.62], [2.097, 0.025, 8.622], [0.002, 0.154, 9.88], [7.945, 3.942, 9.886], [3.99, 7.879, 9.882], [4.081, 4.076, 9.899], [4.108, 0.175, 10.209], [7.917, 7.862, 10.217], [4.077, 9.952, 11.584], [8.002, 10.128, 11.584], [5.437, 2.111, 11.652], [6.637, 5.919, 11.651], [2.722, 5.976, 11.703], [1.336, 2.06, 11.711], [2.076, 11.591, 12.212], [1.985, 8.486, 12.222], [7.425, 3.584, 12.337], [4.726, 7.523, 12.326], [4.643, 4.446, 12.342], [7.347, 0.524, 12.335], [7.394, 8.008, 13.017], [4.683, 0.032, 13.029], [0.689, 6.013, 13.201], [3.366, 2.025, 13.208], [2.027, 4.019, 13.233], [6.037, 10.034, 13.201], [3.321, 9.531, 13.945], [0.731, 10.546, 13.947], [3.391, 6.54, 14.035], [0.664, 1.505, 14.045], [6.031, 2.506, 14.072], [6.041, 5.536, 14.07], [1.342, 8.037, 14.832], [2.714, 0.008, 14.836], [5.396, 8.046, 14.863], [6.684, -0.001, 14.869], [0.026, 4.015, 14.915], [4.027, 4.027, 14.917], [7.386, 9.551, 15.693], [2.019, 5.559, 15.734], [4.695, 1.522, 15.712], [7.377, 6.521, 15.708], [2.033, 2.486, 15.745], [4.694, 10.526, 15.698], [4.703, 6.034, 16.563], [7.368, 2.007, 16.572], [2.027, 10.039, 16.53], [6.033, 4.017, 16.619], [0.694, 0.006, 16.573], [3.362, 8.042, 16.563], [6.045, 8.527, 17.414], [0.694, 4.507, 17.447], [3.36, 0.498, 17.417], [0.694, 7.554, 17.416], [3.359, 3.536, 17.456], [6.031, 11.555, 17.423], [6.707, 6.026, 18.27], [1.357, 2.011, 18.288], [4.031, 10.041, 18.254], [2.698, 6.034, 18.271], [5.359, 2.01, 18.284], [0.03, 10.05, 18.258], [4.703, 7.555, 19.101], [7.364, 3.53, 19.138], [2.032, 11.56, 19.143], [4.693, 4.505, 19.155], [7.374, 0.502, 19.139], [2.029, 8.524, 19.109], [2.028, 4.02, 19.969], [4.688, 0.012, 19.967], [7.374, 8.038, 19.924], [3.358, 2.015, 20.014], [6.035, 10.048, 19.978], [0.69, 6.024, 19.987], [3.358, 6.507, 20.808], [6.016, 2.503, 20.84], [0.678, 10.532, 20.822], [6.048, 5.544, 20.827], [0.703, 1.535, 20.847], [3.37, 9.567, 20.804]]}, "structure_relaxed_in_r2scan": {"lattice_angstrom": [[8.019, 0.0, 0.0], [0.0, 12.029, 0.0], [-0.659, 1.987, 36.709]], "species": ["Pt", "Pt", "Pt", "Pt", "Pt", "Pt", "V", "V", "V", "V", "V", "V", "V", "V", "V", "V", "V", "V", "V", "V", "V", "V", "V", "V", "As", "As", "As", "As", "As", "As", "Ga", "Ga", "Ga", "Ga", "Ga", "Ga", "As", "As", "As", "As", "As", "As", "Ga", "Ga", "Ga", "Ga", "Ga", "Ga", "As", "As", "As", "As", "As", "As", "Ga", "Ga", "Ga", "Ga", "Ga", "Ga", "As", "As", "As", "As", "As", "As", "Ga", "Ga", "Ga", "Ga", "Ga", "Ga", "As", "As", "As", "As", "As", "As", "Ga", "Ga", "Ga", "Ga", "Ga", "Ga", "As", "As", "As", "As", "As", "As", "Ga", "Ga", "Ga", "Ga", "Ga", "Ga", "As", "As", "As", "As", "As", "As", "Ga", "Ga", "Ga", "Ga", "Ga", "Ga", "As", "As", "As", "As", "As", "As", "Ga", "Ga", "Ga", "Ga", "Ga", "Ga", "As", "As", "As", "As", "As", "As", "V", "V", "V", "V", "V", "V", "V", "V", "V", "V", "V", "V", "V", "V", "V", "V", "V", "V", "Pt", "Pt", "Pt", "Pt", "Pt", "Pt", "V", "V", "V", "V", "V", "V", "V", "V", "V", "V", "V", "V", "V", "V", "V", "V", "V", "V", "Pt", "Pt", "Pt", "Pt", "Pt", "Pt", "V", "V", "V", "V", "V", "V", "V", "V", "V", "V", "V", "V", "V", "V", "V", "V", "V", "V"], "cartesian_positions_angstrom": [[6.036, 6.036, -15.076], [2.005, 6.057, -15.075], [0.7, 2.03, -15.036], [7.342, 10.058, -15.04], [4.686, 2.046, -15.01], [3.352, 10.043, -15.008], [8.029, 7.555, -14.259], [0.012, 4.54, -14.26], [5.366, 8.541, -14.217], [2.673, 3.551, -14.214], [5.309, 11.565, -14.175], [2.731, 0.524, -14.177], [4.019, 6.043, -13.43], [5.385, 4.042, -13.366], [0.009, 0.024, -13.389], [2.653, 8.049, -13.36], [6.704, 2.068, -13.322], [1.338, 10.02, -13.311], [1.376, 2.478, -12.464], [6.665, 9.617, -12.46], [6.68, 6.422, -12.462], [1.361, 5.664, -12.462], [4.005, 10.443, -12.293], [4.035, 1.644, -12.286], [4.706, 7.939, -11.905], [6.03, 0.07, -11.888], [3.339, 4.143, -11.898], [2.01, -0.001, -11.893], [7.477, 4.025, -11.879], [0.562, 8.06, -11.875], [6.181, 6.082, -9.989], [1.85, 5.954, -9.986], [2.793, 10.116, -9.887], [5.528, 10.055, -9.954], [5.241, 1.908, -9.865], [2.535, 1.973, -9.943], [5.949, 3.991, -8.611], [2.081, 8.045, -8.613], [2.055, 12.026, -8.486], [6.004, 8.06, -8.493], [2.019, 3.969, -8.503], [5.962, -0.009, -8.468], [0.052, 8.065, -7.149], [7.978, 3.963, -7.148], [0.004, -0.001, -7.127], [4.011, 4.032, -7.078], [4.011, 7.994, -7.074], [4.002, 12.024, -7.004], [4.013, 2.025, -5.643], [4.011, 6.012, -5.647], [4.008, 9.999, -5.64], [8.012, 1.994, -5.68], [8.02, 6.014, -5.73], [8.027, 10.034, -5.68], [6.015, 10.024, -4.253], [6.015, 2.005, -4.253], [6.015, 6.015, -4.253], [2.005, 10.024, -4.253], [2.005, 2.005, -4.253], [2.005, 6.015, -4.253], [6.015, 0.0, -2.835], [6.015, 4.01, -2.835], [6.015, 8.019, -2.835], [2.005, 12.029, -2.835], [2.005, 4.01, -2.835], [2.005, 8.019, -2.835], [0.0, 8.019, -1.418], [0.0, 0.0, -1.418], [0.0, 4.01, -1.418], [4.01, 8.019, -1.418], [4.01, 0.0, -1.418], [4.01, 4.01, -1.418], [0.0, 10.024, 0.0], [0.0, 2.005, 0.0], [0.0, 6.015, 0.0], [4.01, 10.024, 0.0], [4.01, 2.005, 0.0], [4.01, 6.015, 0.0], [2.005, 6.015, 1.418], [2.005, 10.024, 1.418], [2.005, 2.005, 1.418], [6.015, 6.015, 1.418], [6.015, 10.024, 1.418], [6.015, 2.005, 1.418], [2.005, 8.019, 2.835], [2.005, 12.029, 2.835], [2.005, 4.01, 2.835], [6.015, 8.019, 2.835], [6.015, 12.029, 2.835], [6.015, 4.01, 2.835], [4.01, 4.01, 4.253], [4.01, 8.019, 4.253], [4.01, 0.0, 4.253], [8.019, 4.01, 4.253], [8.019, 8.019, 4.253], [8.019, 0.0, 4.253], [4.014, 6.034, 5.677], [3.989, 10.01, 5.691], [3.973, 1.998, 5.659], [8.057, 6.023, 5.661], [8.034, 10.039, 5.692], [8.016, 1.987, 5.676], [5.978, 1.972, 7.041], [6.052, 6.052, 7.044], [1.994, 2.003, 7.115], [6.011, 10.026, 7.082], [2.018, 6.021, 7.118], [2.002, 10.028, 7.165], [6.016, 4.011, 8.363], [2.007, 4.012, 8.539], [5.909, 12.018, 8.52], [6.118, 8.037, 8.526], [1.966, 8.007, 8.618], [2.039, 0.022, 8.614], [-0.072, 0.119, 9.881], [7.952, 3.939, 9.907], [4.076, 7.92, 9.884], [4.082, 4.081, 9.91], [4.042, 0.152, 10.22], [7.99, 7.887, 10.228], [4.082, 9.956, 11.599], [7.997, 10.118, 11.597], [5.456, 2.082, 11.634], [6.613, 5.95, 11.634], [2.696, 5.951, 11.703], [1.349, 2.083, 11.71], [2.078, 11.62, 12.228], [1.991, 8.454, 12.229], [7.422, 3.606, 12.348], [4.657, 7.511, 12.342], [4.642, 4.427, 12.343], [7.409, 0.526, 12.345], [7.383, 7.999, 13.04], [4.688, 0.041, 13.048], [0.68, 6.02, 13.215], [3.37, 2.018, 13.218], [2.024, 4.018, 13.25], [6.038, 10.035, 13.255], [3.334, 9.532, 13.951], [0.717, 10.545, 13.951], [3.362, 6.514, 14.047], [0.693, 1.527, 14.057], [6.007, 2.512, 14.05], [6.061, 5.525, 14.048], [1.355, 8.055, 14.844], [2.697, -0.009, 14.851], [5.372, 8.02, 14.865], [6.701, 0.023, 14.871], [0.01, 4.003, 14.92], [4.038, 4.034, 14.917], [7.38, 9.547, 15.679], [1.999, 5.557, 15.728], [4.694, 1.51, 15.707], [7.376, 6.532, 15.7], [2.048, 2.483, 15.736], [4.696, 10.528, 15.683], [4.702, 6.026, 16.562], [7.363, 2.012, 16.57], [2.027, 10.038, 16.532], [6.032, 4.015, 16.608], [0.687, 0.008, 16.573], [3.364, 8.039, 16.565], [6.041, 8.528, 17.407], [0.687, 4.5, 17.441], [3.358, 0.496, 17.419], [0.692, 7.549, 17.41], [3.363, 3.537, 17.44], [6.031, 11.552, 17.419], [6.708, 6.028, 18.262], [1.36, 2.013, 18.282], [4.032, 10.04, 18.247], [2.693, 6.029, 18.264], [5.352, 2.008, 18.28], [0.025, 10.045, 18.251], [4.696, 7.551, 19.096], [7.367, 3.524, 19.125], [2.026, 11.553, 19.126], [4.698, 4.508, 19.134], [7.373, 0.505, 19.114], [2.03, 8.524, 19.103], [2.029, 4.016, 19.965], [4.691, 0.013, 19.958], [7.374, 8.037, 19.919], [3.357, 2.011, 20.002], [6.033, 10.037, 19.97], [0.692, 6.029, 19.977], [3.37, 6.512, 20.8], [6.042, 2.516, 20.83], [0.679, 10.55, 20.802], [6.049, 5.513, 20.803], [0.675, 1.516, 20.828], [3.354, 9.556, 20.799]]}}], "notes_on_the_results": {"notes": ["in cell 1 the two interfaces together are rich in the semiconductor's anions, as the search could choose among a face's endings and add atoms; a real contact with fewer to draw on could have another barrier", "the chemical potentials given are in the middle of the range that the two crystals allow; the search could add or remove atoms at those, as if from a reservoir, and the interface energy includes what that gained; had the two crystals been their only source, with pure elements left over, the same cells would give about 1.5 J/m², or less if those elements reacted in turn", "the calculated gap is 0.2 to 0.4 eV narrower than the measured one"]}, "run_times": ["structure search with the learned potential PET-MAD, 2 runs (179 to 192 atoms): 1,061 to 1,239 s each on 16 vCPUs (AMD EPYC).", "r²SCAN relaxation in our DFT code (192 atoms): 331 s on 60 vCPUs (AMD EPYC).", "r²SCAN single point in our DFT code (192 atoms): 307 s on 60 vCPUs (AMD EPYC)."]}